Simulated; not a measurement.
{"formula": "Ni2Co3O8", "space_group": "P-1", "property": "shifts of the vibrations at Γ with pressure", "method": {"name": "harmonic modes at Γ, from force constants by displacements in r²SCAN+U, in cells with 2% less and more volume, with the shape and atoms relaxed, in the same magnetic order", "program": "The DFT code, with our own scripts for the modes and their slopes", "known_error": "In our only test on a metal, Sb, the slope was nearly twice the measured one, while in 14 insulators without moments, half of 62 measured slopes, all under 10 cm⁻¹ per GPa, were met within 0.4."}, "notes": ["A Grüneisen parameter is −d ln ν/d ln V, and a slope is that times the frequency over the bulk modulus, both at zero pressure and 0 K.", "In our tests, two codes' Grüneisen parameters differed by up to 0.15 for lines above 170 cm⁻¹, and mostly by up to 0.4 for those from 90 to 150, and none under 90 was compared. For a line near 90 cm⁻¹ that pressure softens fast, they were −5.9 and −4.4.", "In our tests on 20 non-magnetic metals in r²SCAN, 1.5 times the k-points along each axis changed the highest line's Grüneisen parameter by 3% or less in 18, and by 10 and 14% in the other two.", "The cell's angles change too, so the axes' changes needn't add up to the volume's.", "The k-points can move a metal's low modes far: in our tests a denser mesh raised one by half in one metal, and made a large imaginary one real in another.", "The remaining notes are on the crystal's structure and ground state.", "The crystal's structure is within 0.1 Å of space group C2/m.", "r²SCAN+U can choose the wrong magnetic order, or give one to a crystal that really has none.", "With a U, an order of the d orbitals can distort a crystal far more than it really does."], "caution": "Some of these results are doubtful; see the notes after them.", "values": {"highest_mode_slope_cm-1_per_GPa": 5.3, "highest_mode_gruneisen_parameter": 1.2, "least_gruneisen_parameter_of_modes_from_50_cm-1": -5.6, "modes": [{"frequency_cm-1": 129, "symmetry": "Au", "allowed_in": "infrared", "gruneisen_parameter": -5.6, "slope_cm-1_per_GPa": -4.5, "kinetic_energy_and_motion": "Ni 44%, O 28%, Co 28%"}, {"frequency_cm-1": 201, "symmetry": "Ag", "allowed_in": "Raman", "gruneisen_parameter": 0.96, "slope_cm-1_per_GPa": 1.2, "kinetic_energy_and_motion": "Ni 90%"}, {"frequency_cm-1": 212, "symmetry": "Au", "allowed_in": "infrared", "gruneisen_parameter": 1.07, "slope_cm-1_per_GPa": 1.4, "kinetic_energy_and_motion": "Ni 50%, Co 36%"}, {"frequency_cm-1": 231, "symmetry": "Ag", "allowed_in": "Raman", "gruneisen_parameter": 1.3, "slope_cm-1_per_GPa": 1.9, "kinetic_energy_and_motion": "Ni 77%, Co 16%"}, {"frequency_cm-1": 241, "symmetry": "Ag", "allowed_in": "Raman", "gruneisen_parameter": 0.64, "slope_cm-1_per_GPa": 1.0, "kinetic_energy_and_motion": "Ni 45%, Co 42%"}, {"frequency_cm-1": 253, "symmetry": "Au", "allowed_in": "infrared", "gruneisen_parameter": 0.58, "slope_cm-1_per_GPa": 0.9, "kinetic_energy_and_motion": "Co 41%, Ni 38%, O 21%"}, {"frequency_cm-1": 303, "symmetry": "Au", "allowed_in": "infrared", "gruneisen_parameter": 0.63, "slope_cm-1_per_GPa": 1.2, "kinetic_energy_and_motion": "Co 66%, O 19%"}, {"frequency_cm-1": 306, "symmetry": "Ag", "allowed_in": "Raman", "gruneisen_parameter": 0.46, "slope_cm-1_per_GPa": 0.9, "kinetic_energy_and_motion": "Co 68%, O 29%"}, {"frequency_cm-1": 312, "symmetry": "Au", "allowed_in": "infrared", "gruneisen_parameter": 1.34, "slope_cm-1_per_GPa": 2.6, "kinetic_energy_and_motion": "Co 43%, Ni 38%, O 19%"}, {"frequency_cm-1": 317, "symmetry": "Ag", "allowed_in": "Raman", "gruneisen_parameter": 0.84, "slope_cm-1_per_GPa": 1.7, "kinetic_energy_and_motion": "O 85%"}, {"frequency_cm-1": 342, "symmetry": "Ag", "allowed_in": "Raman", "gruneisen_parameter": 1.44, "slope_cm-1_per_GPa": 3.1, "kinetic_energy_and_motion": "Ni 64%, Co 32%"}, {"frequency_cm-1": 349, "symmetry": "Au", "allowed_in": "infrared", "gruneisen_parameter": 0.62, "slope_cm-1_per_GPa": 1.4, "kinetic_energy_and_motion": "O 62%, Co 33%"}, {"frequency_cm-1": 410, "symmetry": "Au", "allowed_in": "infrared", "gruneisen_parameter": 0.73, "slope_cm-1_per_GPa": 1.9, "kinetic_energy_and_motion": "Co 75%, O 22%"}, {"frequency_cm-1": 417, "symmetry": "Ag", "allowed_in": "Raman", "gruneisen_parameter": 0.99, "slope_cm-1_per_GPa": 2.6, "kinetic_energy_and_motion": "O 82%, Co 17%"}, {"frequency_cm-1": 438, "symmetry": "Ag", "allowed_in": "Raman", "gruneisen_parameter": 0.7, "slope_cm-1_per_GPa": 1.9, "kinetic_energy_and_motion": "Co 69%, O 29%"}, {"frequency_cm-1": 446, "symmetry": "Au", "allowed_in": "infrared", "gruneisen_parameter": -0.28, "slope_cm-1_per_GPa": -0.8, "kinetic_energy_and_motion": "O 91%"}, {"frequency_cm-1": 455, "symmetry": "Au", "allowed_in": "infrared", "gruneisen_parameter": 1.35, "slope_cm-1_per_GPa": 3.9, "kinetic_energy_and_motion": "O 85%"}, {"frequency_cm-1": 468, "symmetry": "Ag", "allowed_in": "Raman", "gruneisen_parameter": 0.86, "slope_cm-1_per_GPa": 2.5, "kinetic_energy_and_motion": "O 99%"}, {"frequency_cm-1": 505, "symmetry": "Ag", "allowed_in": "Raman", "gruneisen_parameter": 0.49, "slope_cm-1_per_GPa": 1.6, "kinetic_energy_and_motion": "O 94%; stretches Co–O"}, {"frequency_cm-1": 520, "symmetry": "Ag", "allowed_in": "Raman", "gruneisen_parameter": 0.74, "slope_cm-1_per_GPa": 2.4, "kinetic_energy_and_motion": "O 91%; stretches Co–O"}, {"frequency_cm-1": 523, "symmetry": "Au", "allowed_in": "infrared", "gruneisen_parameter": 0.94, "slope_cm-1_per_GPa": 3.1, "kinetic_energy_and_motion": "O 89%; stretches Co–O"}, {"frequency_cm-1": 530, "symmetry": "Ag", "allowed_in": "Raman", "gruneisen_parameter": 1.46, "slope_cm-1_per_GPa": 4.8, "kinetic_energy_and_motion": "O 94%; stretches Co–O"}, {"frequency_cm-1": 535, "symmetry": "Au", "allowed_in": "infrared", "gruneisen_parameter": 1.69, "slope_cm-1_per_GPa": 5.7, "kinetic_energy_and_motion": "O 96%; stretches Co–O"}, {"frequency_cm-1": 554, "symmetry": "Ag", "allowed_in": "Raman", "gruneisen_parameter": 1.27, "slope_cm-1_per_GPa": 4.4, "kinetic_energy_and_motion": "O 88%; stretches Co–O"}, {"frequency_cm-1": 564, "symmetry": "Au", "allowed_in": "infrared", "gruneisen_parameter": 1.15, "slope_cm-1_per_GPa": 4.1, "kinetic_energy_and_motion": "O 76%, Co 23%; stretches Co–O"}, {"frequency_cm-1": 583, "symmetry": "Ag", "allowed_in": "Raman", "gruneisen_parameter": 0.95, "slope_cm-1_per_GPa": 3.5, "kinetic_energy_and_motion": "O 92%; stretches Co–O"}, {"frequency_cm-1": 584, "symmetry": "Au", "allowed_in": "infrared", "gruneisen_parameter": 0.86, "slope_cm-1_per_GPa": 3.1, "kinetic_energy_and_motion": "O 79%, Co 20%; stretches Co–O"}, {"frequency_cm-1": 598, "symmetry": "Au", "allowed_in": "infrared", "gruneisen_parameter": 1.42, "slope_cm-1_per_GPa": 5.3, "kinetic_energy_and_motion": "O 80%; stretches Co–O"}, {"frequency_cm-1": 600, "symmetry": "Au", "allowed_in": "infrared", "gruneisen_parameter": 1.43, "slope_cm-1_per_GPa": 5.4, "kinetic_energy_and_motion": "O 86%; stretches Co–O"}, {"frequency_cm-1": 615, "symmetry": "Au", "allowed_in": "infrared", "gruneisen_parameter": 0.97, "slope_cm-1_per_GPa": 3.7, "kinetic_energy_and_motion": "O 92%; stretches Co–O"}, {"frequency_cm-1": 618, "symmetry": "Ag", "allowed_in": "Raman", "gruneisen_parameter": 0.88, "slope_cm-1_per_GPa": 3.4, "kinetic_energy_and_motion": "O 95%; stretches Co–O"}, {"frequency_cm-1": 622, "symmetry": "Ag", "allowed_in": "Raman", "gruneisen_parameter": 1.17, "slope_cm-1_per_GPa": 4.6, "kinetic_energy_and_motion": "O 95%; stretches Co–O"}, {"frequency_cm-1": 624, "symmetry": "Au", "allowed_in": "infrared", "gruneisen_parameter": 0.61, "slope_cm-1_per_GPa": 2.4, "kinetic_energy_and_motion": "O 72%, Co 28%; stretches Co–O"}, {"frequency_cm-1": 646, "symmetry": "Ag", "allowed_in": "Raman", "gruneisen_parameter": 1.13, "slope_cm-1_per_GPa": 4.5, "kinetic_energy_and_motion": "O 97%; stretches Co–O"}, {"frequency_cm-1": 690, "symmetry": "Au", "allowed_in": "infrared", "gruneisen_parameter": 1.15, "slope_cm-1_per_GPa": 5.0, "kinetic_energy_and_motion": "O 78%, Co 22%; stretches Co–O"}, {"frequency_cm-1": 709, "symmetry": "Ag", "allowed_in": "Raman", "gruneisen_parameter": 1.2, "slope_cm-1_per_GPa": 5.3, "kinetic_energy_and_motion": "O 95%; stretches Co–O"}], "bulk_modulus_GPa": 160, "percent_change_of_axes_for_1_percent_of_volume": {"a": 0.28, "b": 0.46, "c": 0.48}}, "structure": {"cell": {"a": 4.807, "b": 5.372, "c": 5.382, "alpha": 62.53, "beta": 83.25, "gamma": 83.83}, "sites": [["Ni", "2i", 0.056, 0.2866, 0.2836], ["Co", "1a", 0, 0, 0], ["Co", "2i", 0.4982, 0.7467, 0.2505], ["O", "2i", 0.1521, 0.3514, 0.8912], ["O", "2i", 0.1519, 0.8923, 0.3499], ["O", "2i", 0.3586, 0.8986, 0.8932], ["O", "2i", 0.3665, 0.4053, 0.3929]], "relaxed_in": "r²SCAN+U (U = 2.4 eV on Ni and 2.3 eV on Co)", "starting_structure": "a calculated one from the Alexandria database"}, "ground_state": {"method": "r²SCAN+U", "program": "dft", "energy_above_hull_meV_per_atom": 99, "magnetic_order": "antiferromagnetic", "kind_of_order_is_decided_in_this_method": false}, "notes_on_the_results": {"notes": ["In frozen waves, with the same functional and other k-points, the mode nearest to the one at 129 cm⁻¹ lies at 149, so that frequency is doubtful.", "If it's really a metal, free electrons largely hide the infrared lines.", "A separate calculation of its harmonic spectrum, by frozen waves, found no imaginary mode at its own wavevectors.", "The remaining notes are on the crystal's structure and ground state.", "The crystal's relaxation began in space group C2/m with 13 atoms in the primitive cell, and didn't keep that symmetry.", "The magnetic order is undecided, since the lowest states are too close to rank with confidence.", "The crystal comes out as a metal with its U, which suits insulators: a U favours moments, and an order of charges or orbitals that would open a gap can be missed."]}, "run_times": {"this_property": ["r²SCAN+U relaxation in a fixed cell, 9 runs (26 atoms, 168 k-points, spin-polarised): from 65 s (1 step) to 3.2 min (6 steps) on 16 vCPUs (AMD EPYC), summing to 23 min.", "r²SCAN+U finite-difference Γ-point phonons with their ground state, 3 runs (26 atoms, 432 k-points, spin-polarised): 4.1 to 7.8 h each on 32 vCPUs, summing to 19 h.", "Together these used 627 vCPU-hours."]}}